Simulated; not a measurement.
{"formula": "Mg2PtGe2", "space_group": "C2/m", "property": "orbital make-up of the electronic states", "method": {"name": "r²SCAN, with Löwdin's projections of the states", "program": "our DFT code", "known_error": "In our tests on 61 crystals, our DFT code and VASP agreed within 0.05 eV on a centre and 1 point on a share nine times in ten, but another choice of orbitals often changes a share by 10 to 60% of itself, and typically moves a centre by 0.1 eV, or by 0.3 for an early metal's d and 0.7 for a metal's p."}, "notes": ["Our DFT code projects the states on free atoms' orbitals, made orthogonal by Löwdin's method, and our own script averages over energy, so counts and shares are approximate.", "A shell's centre is the mean energy of the middle 80% of its filled states, over all its element's atoms, and its marks are the means around their 10% and 90% points. Its count includes its share of the bonds, so a formally empty shell has one too.", "Energies are from the Fermi level, and states are counted down to −12 eV, or −17 for Ge 4s and Ge 4p. A shell may have gaps between its marks, so its centre is a mean and needn't be a level. Weight in a distant band can pull a mark far out, and the centre too.", "Densities of states are of both spins, and are converged to about 5%, except beside narrow peaks and in dips. Those at the Fermi level are averaged over about 0.1 eV, so beside a steep edge they take in its tail.", "The rest of the states lies in shells that aren't named, such as most elements' outer s, or in no orbital, as between the atoms. Most metals' empty p shells aren't projected on, so their neighbours' counts and shares take in part of that weight.", "These states are calculated without spin–orbit coupling, which would split Pt 5d."], "values": {"filled_shells": {"Pt 5d": {"electrons_per_atom": 9.1, "centre_eV": -4.21, "lower_mark_eV": -5.9, "upper_mark_eV": -2.4}, "Ge 4s": {"electrons_per_atom": 1.6, "centre_eV": -9.04, "lower_mark_eV": -11.4, "upper_mark_eV": -3.1}, "Ge 4p": {"electrons_per_atom": 3.4, "centre_eV": -3.61, "lower_mark_eV": -7.2, "upper_mark_eV": -0.8}}, "states_at_the_fermi_level_per_eV_per_atom": 0.27, "mean_states_per_eV_per_atom_in_ranges_from_the_fermi_level": {"−1.5 to 0 eV": 0.31, "−0.3 to 0 eV": 0.28, "0 to 0.3 eV": 0.27, "0 to 1.5 eV": 0.24}, "shares_at_the_fermi_level_percent": {"Ge 4p": 60, "Pt 5d": 15, "Ge 4s": 4, "the rest": 21}, "states_at_the_fermi_level_per_eV_per_atom_of_its_element": {"Pt 5d": 0.2, "Ge 4s": 0.03, "Ge 4p": 0.4}}, "structure": {"cell": {"a": 9.591, "b": 4.163, "c": 10.02, "beta": 114.59}, "sites": [["Mg", "4i", 0.0002, 0, 0.316], ["Mg", "4i", 0.1867, 0, 0.1162], ["Pt", "4i", 0.2807, 0, 0.6684], ["Ge", "4i", 0.3564, 0, 0.4466], ["Ge", "4i", 0.4677, 0, 0.109]], "relaxed_in": "r²SCAN", "starting_structure": "a calculated one from the Alexandria database"}, "ground_state": {"method": "r²SCAN", "program": "our DFT code", "energy_above_hull_meV_per_atom": 27, "magnetic_order": "none"}, "notes_on_the_results": {"notes": ["Within 1.5 eV of the Fermi level the density of states, per eV and atom and averaged over about 0.1 eV, is highest (0.36) at −1.25 eV. Within 1.5 eV of the Fermi level it is lowest (0.18) at +1.20 eV.", "The remaining notes are on the crystal's structure and ground state.", "The crystal's relaxation began in space group P-1 with 10 atoms in the primitive cell, and ended within 0.03 Å of the higher symmetry of space group C2/m."]}, "run_times": {"this_property": ["Our DFT code, r²SCAN single point with density of states (10 atoms, 320 k-points, 2,016-point k-mesh for the density of states): 65 s on 16 vCPUs (AMD EPYC)."]}}